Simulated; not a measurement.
{"formula": "K2BiHCl6", "space_group": "P1", "property": "refractive index and optical absorption", "method": {"name": "r²SCAN+rVV10 by independent particles, moved to HSE06's gap, without excitons, local fields, phonons or spin–orbit coupling", "program": "dft", "known_error": "In our tests on 54 crystals with direct gaps over 1.2 eV, it missed the refractive index measured below the gap by 3% on average, while Abbe numbers were about a quarter too high, and absorption near the edge was often only half the measured."}, "notes": ["If p, d or f levels of Bi form a band edge, spin–orbit coupling mixes them, which can brighten a weak or forbidden transition, though not one that parity forbids, and can shrink the spread between polarisations.", "The onsets share the error of HSE06's gap. In our tests on 56 compounds of Tl, Pb or Bi, HSE06 without spin–orbit coupling missed the measured gap by 0.5 eV on average, and was usually too wide.", "Coordinates of k are in the reciprocal axes of the conventional cell.", "The remaining notes are on the crystal's structure and ground state.", "Without spin–orbit coupling, the gap in r²SCAN+rVV10 of a compound of Pb, Bi or Po can be far wider than the real one, as it is in PbTe and Bi₂Te₃.", "With spin–orbit coupling a gap in r²SCAN+rVV10 is usually too narrow, so it needn't be nearer the real one than the gap without."], "caution": "Some of these results are doubtful; see the notes after them.", "structure": {"cell": {"a": 5.97, "b": 7.681, "c": 7.612, "alpha": 108.35, "beta": 111.81, "gamma": 104.07}, "sites": [["K", "1a", 0, 0, 0], ["K", "1a", 0.1588, 0.6741, 0.4501], ["Bi", "1a", 0.5774, 0.3595, 0.7739], ["H", "1a", 0.7734, 0.1449, 0.4164], ["Cl", "1a", 0.0199, 0.2482, 0.4234], ["Cl", "1a", 0.0543, 0.4033, 0.9564], ["Cl", "1a", 0.4488, 0.0602, 0.8855], ["Cl", "1a", 0.4941, 0.0322, 0.4079], ["Cl", "1a", 0.6856, 0.5912, 0.5868], ["Cl", "1a", 0.6987, 0.6839, 0.102]], "relaxed_in": "r²SCAN+rVV10", "starting_structure": "a calculated one from the Alexandria database"}, "values": {"refractive_index_at_long_wavelengths": 1.79, "electronic_permittivity": 3.19, "refractive_index_at_589_nm": 1.83, "refractive_index_at_589_nm_by_polarisation": {"at 47° from a": 1.8, "at 42° from c": 1.81, "at 48° from b": 1.88}, "birefringence_at_long_wavelengths": 0.069, "birefringence_at_589_nm": 0.075, "abbe_number": 25, "onset_of_direct_absorption_at_1_per_μm_eV": 4.87, "onset_above_band_gap_eV": 0.02, "onset_of_direct_absorption_at_10_per_μm_eV": 5.01, "direct_absorption_at_589_nm_per_μm": 0, "efficiency_of_an_ideal_solar_cell_0.5_μm_thick_by_direct_absorption_percent": 0.0}, "ground_state": {"method": "r²SCAN+rVV10", "program": "dft", "energy_above_hull_meV_per_atom": 47, "magnetic_order": "none"}, "notes_on_the_results": {"notes": ["Every transition is moved up by 0.60 eV, which makes the least direct gap 4.87 eV, as in HSE06. That is also its band gap, to within 0.02 eV.", "The transition across r²SCAN+rVV10's least direct gap, at the zone-boundary point k = (0.5, 0, −0.5), is weak: its Kane energy 2|p|²/m is 0.81 eV, as a mean over polarisations. The first transition at that point whose mean Kane energy is 1 eV or more lies 0.53 eV higher.", "Some polarisation reaches 1 per μm at 4.87 eV, and at 5.03 eV all of them do, a spread of 0.16 eV. The first polarisation lies at 31° from a and the last at 14° from b, 89° apart.", "Up to 12 eV, the mean ε₂, smoothed by 0.1 eV, has 5 peaks, of which the lowest in energy and the most prominent are 1.8 at 5.1 eV, 4.9 at 5.7 eV, 4.5 at 6.8 eV and 2.8 at 8.8 eV.", "Spin–orbit coupling, which is left out, narrows the least direct gap by 0.95 eV, and may move the onsets by as much.", "The remaining notes are on the crystal's structure and ground state.", "The crystal's relaxation moved far from the starting structure."]}, "run_times": {"this_property": ["HSE06 single point with band energies (10 atoms, 36 k-points, bands at 8 k-points): 28 s on 16 vCPUs (Intel Xeon).", "r²SCAN+rVV10 single point with independent-particle optics (10 atoms, 60 k-points, 30-point k-mesh for the optics, 89 bands, k·p interpolation between the k-points): 79 s on 4 vCPUs (Intel Xeon).", "r²SCAN+rVV10 single point with independent-particle optics (10 atoms, 60 k-points, 1 k-point for the optics, 25 empty bands): 32 s on 4 vCPUs (AMD EPYC).", "Together these used 15 vCPU-minutes."]}}